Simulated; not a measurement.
{"formula": "Ag2Ti4O9", "space_group": "C2/m", "property": "phonon spectrum", "method": {"name": "harmonic phonons by finite displacements in r²SCAN", "program": "Our DFT code for the forces and phonopy 4.13 for the interpolation, with our own scripts for the force constants and sums", "known_error": "In our tests of r²SCAN, 11 of 136 crystals with a measured structure had an imaginary mode, and in 7 crystals whose lowest mode was at 20i to 73i cm⁻¹, VASP's lay within 9 cm⁻¹ of it."}, "notes": ["The force constants are from frozen waves at 6 distinct wavevectors, on a superlattice that is at least 7 Å across.", "The LO–TO splitting is from Born charges and ε∞ found by perturbation theory in our DFT code with r²SCAN.", "The optical frequencies at Γ are without the shift of the longitudinal modes.", "The zone's boundary is listed only where a wave doubles the cell.", "The dispersion's lines are in the reciprocal axes of the conventional cell, and run from Γ up to the wave that doubles the primitive cell. A point with * is interpolated, which is least sure for the lowest branches, and can make a real mode imaginary. At ζ = 0 the longitudinal modes have their shift for that direction. On a superlattice under 10 Å across, a low mode with * can be off by half or more, as one was in our test of HfVGe.", "A negative frequency is an imaginary one.", "Wavevectors q are in the reciprocal axes of the conventional cell.", "The remaining notes are on the crystal's structure and ground state.", "r²SCAN puts Cu's and Ag's filled d levels too high, so such a compound's gap is typically 0.8 to 1.5 eV too narrow, and can close."], "caution": "Some of these results are doubtful; see the notes after them.", "structure": {"cell": {"a": 17.558, "b": 3.721, "c": 12.132, "beta": 110.05}, "sites": [["Ag", "4i", 0.0187, 0, 0.38], ["Ag", "4i", 0.0599, 0, 0.1582], ["Ti", "4i", 0.2564, 0, 0.8363], ["Ti", "4i", 0.3017, 0, 0.6085], ["Ti", "4i", 0.3454, 0, 0.3818], ["Ti", "4i", 0.3854, 0, 0.1441], ["O", "4i", 0.144, 0, 0.8439], ["O", "4i", 0.1873, 0, 0.6333], ["O", "4i", 0.229, 0, 0.421], ["O", "4i", 0.2708, 0, 0.2058], ["O", "4i", 0.3189, 0, 0.9815], ["O", "4i", 0.3437, 0, 0.7662], ["O", "4i", 0.3881, 0, 0.5505], ["O", "4i", 0.4306, 0, 0.3348], ["O", "4i", 0.4813, 0, 0.136]], "relaxed_in": "r²SCAN", "starting_structure": "a calculated one from the Materials Cloud three-dimensional crystals database, as copied in the data set Massive Atomic Diversity"}, "values": {"has_imaginary_modes": true, "most_imaginary_frequency_cm-1": -45, "most_imaginary_at": "q = (1, 0, 0)", "highest_frequency_cm-1": 1000, "optical_frequencies_at_gamma_cm-1": [37, 39, 52, 53, 60, 63, 68, 73, 75, 81, 98, 112, 117, 118, 119, 125, 128, 160, 165, 170, 182, 186, 188, 189, 191, 200, 206, 213, 213, 228, 230, 235, 243, 253, 254, 256, 257, 266, 274, 276, 284, 291, 294, 301, 304, 310, 311, 314, 324, 340, 344, 351, 353, 359, 373, 382, 390, 424, 441, 448, 460, 473, 483, 484, 492, 492, 506, 512, 539, 540, 549, 557, 560, 585, 609, 626, 632, 651, 668, 695, 720, 767, 783, 811, 835, 884, 953], "highest_longitudinal_frequency_at_gamma_cm-1": 1000, "frequencies_at_zone_boundary_cm-1": {"q = (1, 0, 0)": [-45, 24, 37, 40, 40, 50, 59, 61, 71, 71, 78, 79, 83, 94, 107, 108, 112, 119, 129, 137, 158, 168, 168, 180, 181, 191, 197, 201, 206, 212, 216, 217, 228, 229, 242, 242, 249, 256, 259, 259, 261, 269, 276, 288, 289, 293, 294, 303, 305, 310, 315, 328, 340, 346, 351, 351, 358, 375, 380, 386, 428, 441, 444, 459, 474, 483, 485, 492, 498, 506, 523, 540, 540, 552, 586, 589, 595, 616, 626, 651, 652, 668, 706, 710, 759, 796, 838, 866, 887, 957], "q = (1, 0, 1/2)": [-18, 24, 36, 41, 55, 58, 62, 64, 65, 67, 77, 78, 78, 83, 99, 106, 110, 126, 150, 151, 158, 169, 171, 171, 172, 180, 187, 199, 200, 202, 209, 213, 229, 240, 248, 249, 255, 260, 260, 260, 261, 269, 283, 286, 290, 297, 297, 298, 312, 314, 326, 329, 335, 342, 353, 355, 364, 380, 382, 390, 425, 443, 459, 461, 471, 484, 487, 498, 498, 507, 528, 536, 539, 556, 573, 577, 586, 625, 629, 652, 668, 672, 693, 733, 743, 796, 842, 863, 884, 949], "q = (0, 0, 1/2)": [26, 30, 37, 40, 42, 46, 52, 60, 65, 70, 75, 81, 97, 97, 99, 99, 105, 127, 146, 149, 153, 158, 177, 178, 180, 183, 191, 197, 197, 201, 203, 204, 223, 233, 244, 245, 256, 259, 259, 261, 270, 274, 284, 293, 294, 297, 300, 310, 312, 313, 327, 331, 340, 342, 353, 354, 362, 381, 395, 404, 433, 451, 460, 464, 469, 484, 494, 496, 499, 502, 506, 539, 541, 552, 555, 566, 586, 625, 629, 652, 660, 668, 734, 746, 766, 785, 818, 838, 884, 999], "q = (1/2, 1/2, 1/2)": [36, 40, 50, 52, 63, 64, 69, 72, 108, 109, 112, 113, 120, 130, 144, 146, 169, 170, 176, 178, 179, 183, 191, 194, 203, 207, 216, 226, 246, 252, 256, 260, 266, 272, 275, 284, 291, 293, 305, 309, 318, 319, 319, 326, 331, 335, 348, 350, 360, 362, 370, 373, 387, 388, 389, 390, 404, 405, 422, 422, 435, 435, 449, 450, 454, 458, 461, 464, 471, 471, 500, 508, 547, 553, 617, 620, 633, 639, 673, 675, 714, 733, 768, 768, 782, 786, 797, 807, 888, 890], "q = (1/2, 1/2, 0)": [37, 39, 51, 52, 63, 64, 70, 72, 109, 109, 112, 113, 117, 120, 143, 149, 161, 165, 177, 178, 179, 194, 199, 201, 205, 207, 213, 223, 243, 252, 257, 262, 268, 269, 280, 283, 291, 293, 299, 302, 318, 322, 323, 326, 333, 336, 347, 350, 353, 353, 371, 372, 385, 387, 399, 400, 404, 405, 413, 414, 442, 445, 446, 448, 454, 457, 462, 464, 466, 473, 501, 509, 546, 553, 616, 621, 633, 639, 674, 675, 713, 732, 767, 768, 785, 789, 795, 805, 888, 890]}, "dispersion_cm-1": {"(ζ, 0, 0)": {"ζ = 0": [0, 0, 0, 37, 39, 52, 53, 60, 63, 68, 73, 75, 81, 98, 117, 118, 119, 125, 128, 133, 160, 165, 173, 182, 186, 188, 189, 191, 201, 206, 213, 213, 229, 230, 235, 244, 253, 254, 256, 260, 266, 274, 276, 287, 291, 294, 301, 304, 311, 314, 314, 327, 340, 344, 351, 353, 359, 373, 382, 390, 424, 441, 448, 460, 474, 483, 484, 492, 497, 506, 528, 539, 540, 557, 560, 585, 601, 618, 626, 632, 651, 668, 711, 720, 775, 783, 835, 864, 884, 968], "ζ = 1/2*": [-32, 11, 37, 39, 49, 51, 55, 59, 63, 68, 74, 77, 82, 83, 112, 115, 119, 126, 129, 135, 160, 162, 179, 179, 181, 186, 187, 200, 207, 211, 212, 214, 227, 230, 237, 243, 251, 255, 256, 260, 268, 270, 276, 286, 289, 294, 300, 302, 309, 310, 314, 327, 341, 345, 351, 352, 359, 374, 381, 388, 426, 441, 447, 459, 474, 483, 485, 492, 497, 506, 525, 540, 541, 551, 574, 585, 603, 616, 626, 641, 651, 669, 708, 717, 765, 792, 837, 865, 885, 963], "ζ = 1": [-45, 24, 37, 40, 40, 50, 59, 61, 71, 71, 78, 79, 83, 94, 107, 108, 112, 119, 129, 137, 158, 168, 168, 180, 181, 191, 197, 201, 206, 212, 216, 217, 228, 229, 242, 242, 249, 256, 259, 259, 261, 269, 276, 288, 289, 293, 294, 303, 305, 310, 315, 328, 340, 346, 351, 351, 358, 375, 380, 386, 428, 441, 444, 459, 474, 483, 485, 492, 498, 506, 523, 540, 540, 552, 586, 589, 595, 616, 626, 651, 652, 668, 706, 710, 759, 796, 838, 866, 887, 957]}, "(0, ζ, 0)": {"ζ = 0": [0, 0, 0, 37, 39, 53, 53, 60, 63, 68, 73, 75, 81, 98, 112, 117, 118, 119, 125, 128, 160, 165, 170, 182, 186, 189, 190, 191, 200, 206, 213, 213, 228, 230, 235, 243, 253, 254, 257, 262, 266, 274, 276, 285, 291, 294, 302, 304, 310, 311, 324, 340, 342, 344, 351, 353, 359, 373, 382, 390, 424, 441, 448, 473, 483, 484, 492, 492, 499, 512, 539, 540, 549, 557, 560, 585, 609, 626, 632, 651, 668, 695, 720, 767, 770, 783, 811, 835, 884, 953], "ζ = 1/2*": [37, 38, 51, 52, 63, 64, 69, 72, 109, 109, 111, 113, 118, 119, 143, 149, 161, 165, 177, 177, 179, 194, 198, 202, 205, 207, 214, 223, 242, 253, 258, 263, 264, 273, 276, 287, 290, 294, 299, 302, 319, 320, 323, 327, 334, 335, 348, 349, 353, 353, 371, 372, 385, 388, 399, 399, 404, 404, 414, 414, 442, 445, 447, 447, 455, 455, 462, 463, 468, 472, 501, 508, 545, 553, 616, 621, 634, 639, 674, 675, 713, 731, 767, 768, 785, 789, 795, 805, 888, 890], "ζ = 1": [-45, 24, 37, 40, 40, 50, 59, 61, 71, 71, 78, 79, 83, 94, 107, 108, 112, 119, 129, 137, 158, 168, 168, 180, 181, 191, 197, 201, 206, 212, 216, 217, 228, 229, 242, 242, 249, 256, 259, 259, 261, 269, 276, 288, 289, 293, 294, 303, 305, 310, 315, 328, 340, 346, 351, 351, 358, 375, 380, 386, 428, 441, 444, 459, 474, 483, 485, 492, 498, 506, 523, 540, 540, 552, 586, 589, 595, 616, 626, 651, 652, 668, 706, 710, 759, 796, 838, 866, 887, 957]}, "(0, 0, ζ)": {"ζ = 0": [0, 0, 0, 37, 39, 52, 54, 60, 63, 68, 73, 75, 81, 98, 113, 117, 118, 119, 125, 128, 160, 165, 173, 182, 186, 188, 189, 191, 206, 210, 213, 213, 229, 230, 235, 246, 253, 254, 256, 266, 266, 274, 277, 291, 294, 301, 304, 310, 311, 311, 314, 336, 340, 344, 353, 359, 362, 382, 389, 417, 424, 448, 460, 473, 473, 483, 484, 492, 496, 506, 518, 539, 540, 550, 557, 561, 585, 626, 632, 651, 659, 668, 720, 761, 769, 783, 817, 835, 884, 1000], "ζ = 1/4*": [18, 20, 29, 37, 42, 52, 55, 61, 64, 69, 73, 76, 81, 98, 106, 107, 109, 131, 137, 138, 160, 163, 166, 183, 184, 185, 190, 196, 202, 203, 210, 211, 218, 234, 242, 248, 249, 257, 258, 262, 273, 274, 280, 290, 295, 299, 301, 311, 311, 314, 318, 333, 341, 347, 350, 356, 364, 381, 392, 409, 430, 449, 460, 468, 470, 484, 490, 493, 496, 506, 512, 540, 540, 550, 556, 564, 586, 625, 630, 651, 660, 668, 725, 756, 767, 785, 817, 837, 884, 1000], "ζ = 1/2": [26, 30, 37, 40, 42, 46, 52, 60, 65, 70, 75, 81, 97, 97, 99, 99, 105, 127, 146, 149, 153, 158, 177, 178, 180, 183, 191, 197, 197, 201, 203, 204, 223, 233, 244, 245, 256, 259, 259, 261, 270, 274, 284, 293, 294, 297, 300, 310, 312, 313, 327, 331, 340, 342, 353, 354, 362, 381, 395, 404, 433, 451, 460, 464, 469, 484, 494, 496, 499, 502, 506, 539, 541, 552, 555, 566, 586, 625, 629, 652, 660, 668, 734, 746, 766, 785, 818, 838, 884, 999]}}, "density_of_states": {"bin_width_cm-1": 50, "percent_of_modes": [3, 10, 7, 8, 8, 11, 10, 9, 6, 6, 4, 3, 4, 3, 3, 3, 2, 2, 1, 0], "percent_imaginary": 0.1}, "mean_frequency_cm-1": null, "zero_point_energy_meV_per_atom": null, "vibrational_entropy_J_per_K_mol_atoms": null, "isochoric_heat_capacity_J_per_K_mol_atoms": null}, "ground_state": {"method": "r²SCAN", "program": "our DFT code", "energy_above_hull_meV_per_atom": 20, "magnetic_order": "none"}, "notes_on_the_results": {"notes": ["There are imaginary modes at 2 of the 6 wavevectors that were calculated. The lowest calculated mode is 45i cm⁻¹ at the zone-boundary point q = (1, 0, 0). It has 48% of its kinetic energy on Ti and 43% on O, and moves the atoms mostly along b. O moves furthest. So the crystal would distort at 0 K, unless zero-point motion prevents it. Heat can make such a structure stable, which harmonic phonons can't show.", "The sums over the modes don't count as values, since they need every mode to be real. With every imaginary mode taken as a real one of the same size, the sums over the zone give a mean frequency of 353 cm⁻¹, a zero-point energy of 65.7 meV per atom, and at 298 K an entropy of 21.3 and a heat capacity of 19.1 J/(K·mol of atoms). The lowest gap in the spectrum runs from 869 to 879 cm⁻¹."]}, "run_times": {"this_property": ["Our DFT code, r²SCAN single point, 243 runs: from 16 s (30 atoms, 80 k-points) to 1.9 min (60 atoms, 40 k-points) on 16 vCPUs (AMD EPYC), summing to 3.3 h.", "Our DFT code, r²SCAN DFPT permittivity and Born charges with their ground state (30 atoms, 60 k-points, further k-points of its own for the field's response): 31 s on 16 vCPUs (AMD EPYC).", "phonopy, phonon spectrum and thermal properties from given force constants (30 atoms): 15 s on 4 vCPUs (AMD EPYC).", "phonopy, phonon density of states from given force constants (30 atoms): 7 s on 4 vCPUs (AMD EPYC).", "phonopy, phonon dispersion from given force constants (30 atoms): 2 s on 4 vCPUs (AMD EPYC).", "Together these used 53 vCPU-hours."]}}